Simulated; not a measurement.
{"formula": "CsFe2Se3", "space_group": "Cmcm", "property": "magnetic ground state among collinear orders", "method": {"name": "r²SCAN+rVV10", "program": "dft", "known_error": "On insulators without a U in our tests, it told rightly whether a magnet has a net moment or is an antiferromagnet in 124 of 135, missed measured ordered moments by 0.4 μB on average, and gave an order to 9 of 22 that really have none. Its competing phases and elements may have used one too. Put on one zero, their energies agreed within 0.13 meV per atom in nine of ten, but about one magnetic run in fifty ended in another state."}, "notes": ["The moments are spins alone, and a site's is that within a sphere whose radius is about 0.4 of its atom's shortest bond.", "Without a U, the gap in r²SCAN+rVV10 of a compound with moments on an open d shell can be several times too narrow."], "caution": "Some of these results are doubtful; see the notes after them.", "values": {"magnetic_order": "antiferromagnetic", "kind_of_order_is_decided_in_this_method": true, "net_moment_μB_per_formula_unit": 0.0, "site_moments_μB": {"Fe": [3.19, -3.19]}, "list_of_orders": [{"order": "the ground state's order (spins opposed in none of the Fe–Fe pairs at 2.69 Å, all at 2.87 Å, half at 6.30 Å and none at 6.33 Å)", "energy_meV_per_magnetic_atom": -502}, {"order": "spins opposed in none of the Fe–Fe pairs at 2.69 Å, all at 2.87 Å, none at 6.30 Å and none at 6.33 Å", "energy_meV_per_magnetic_atom": -500}, {"order": "spins opposed in all of the Fe–Fe pairs at 2.69 Å, all at 2.87 Å, all at 6.30 Å and all at 6.33 Å", "energy_meV_per_magnetic_atom": -299}, {"order": "spins opposed in all of the Fe–Fe pairs at 2.69 Å, all at 2.87 Å, none at 6.30 Å and all at 6.33 Å", "energy_meV_per_magnetic_atom": -299}, {"order": "parallel spins", "energy_meV_per_magnetic_atom": 0}]}, "structure": {"cell": {"a": 9.711, "b": 11.84, "c": 5.733}, "sites": [["Cs", "4c", 0, 0.1626, 0.25], ["Fe", "8e", 0.3615, 0, 0], ["Se", "4c", 0, 0.6225, 0.25], ["Se", "8g", 0.2295, 0.8874, 0.25]], "relaxed_in": "r²SCAN+rVV10", "starting_structure": "a calculated one from the Materials Project"}, "measured": ["The measured magnetic order is antiferromagnetic, in stripes, ferromagnetic along rungs and antiferromagnetic along legs, at low temperature (quoted by Takahashi et al., Materials, 2022).", "The measured ordered moment of its Fe atoms is 1.71 μB, at 4 K, by neutron diffraction, on a single crystal (Chi et al., arXiv:1606.09223, 2016).", "A real order can be non-collinear, or repeat over a longer distance than any of the few arrangements that are calculated.", "An ordered moment that is measured by neutrons includes the orbital part, and in an antiferromagnet is lowered by zero-point fluctuations of the spins, while a calculated one is the spin within a sphere."], "ground_state": {"method": "r²SCAN+rVV10", "program": "dft", "energy_above_hull_meV_per_atom": 0}, "notes_on_the_results": {"notes": ["By their coarse meshes of k-points, the list's energies can be several meV off.", "Spins are parallel out to 2.69 Å, and opposed in all of the Fe–Fe pairs at 2.87 Å and in all at 3.93 Å.", "This is the lowest state found from 27 collinear starts. The list's distances and energies, per Fe, are from rougher runs with fewer k-points, on one structure close to the final one. With the two compared states relaxed and with the full k-points, this state lies 459 meV per Fe below parallel spins. The list leaves out further states, from −113 up. In the list, the states at −299 and 0 are metals."]}}